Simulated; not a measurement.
{"formula": "C24H26Cl2N4O12", "space_group": "P2/c", "property": "orbital make-up of the electronic states", "method": {"name": "r²SCAN+rVV10, with Löwdin's projections of the states", "program": "our DFT code", "known_error": "In our tests on 61 crystals, our DFT code and VASP agreed within 0.05 eV on a centre and 1 point on a share nine times in ten, but another choice of orbitals often changes a share by 10 to 60% of itself, and typically moves a centre by 0.1 eV, or by 0.3 for an early metal's d and 0.7 for a metal's p."}, "notes": ["Our DFT code projects the states on free atoms' orbitals, made orthogonal by Löwdin's method, and our own script averages over energy, so counts and shares are approximate.", "A shell's centre is the mean energy of the middle 80% of its filled states, over all its element's atoms, and its marks are the means around their 10% and 90% points. Its count includes its share of the bonds, so a formally empty shell has one too.", "Energies are from the valence-band top, and states are counted down to −12 eV. A shell may have gaps between its marks, so its centre is a mean and needn't be a level. Weight in a distant band can pull a mark far out, and the centre too.", "The shares of the highest filled and the lowest empty state are means over any states that are degenerate with them. Those within 0.3 eV can differ, since a flatter band nearby can outweigh that state.", "The rest of the states lies in shells that aren't named, such as most elements' outer s, or in no orbital, as between the atoms.", "The remaining notes are on the crystal's structure and ground state.", "The gap in r²SCAN+rVV10 is typically 20 to 30% too narrow, by our tests."], "caution": "Some of these results are doubtful; see the notes after them.", "values": {"filled_shells": {"C 2p": {"electrons_per_atom": 2.5, "centre_eV": -5.14, "lower_mark_eV": -9.6, "upper_mark_eV": -1.3}, "H 1s": {"electrons_per_atom": 0.5, "centre_eV": -6.36, "lower_mark_eV": -9.8, "upper_mark_eV": -3.6}, "O 2p": {"electrons_per_atom": 4.8, "centre_eV": -3.11, "lower_mark_eV": -7.2, "upper_mark_eV": -0.5}, "N 2p": {"electrons_per_atom": 3.5, "centre_eV": -6.58, "lower_mark_eV": -11.1, "upper_mark_eV": -2.4}, "Cl 3p": {"electrons_per_atom": 5.7, "centre_eV": -0.15, "lower_mark_eV": -0.8, "upper_mark_eV": 0.0}}, "shares_within_0.3_eV_of_the_valence_band_top_percent": {"Cl 3p": 72, "O 2p": 18, "C 2p": 7, "H 1s": 1, "N 2p": 1, "the rest": 2}, "shares_within_0.3_eV_of_the_conduction_band_bottom_percent": {"C 2p": 73, "N 2p": 16, "O 2p": 7, "Cl 3p": 1, "the rest": 3}, "shares_of_the_highest_filled_state_percent": {"Cl 3p": 86, "C 2p": 7, "O 2p": 6, "the rest": 1}, "shares_of_the_lowest_empty_state_percent": {"C 2p": 74, "N 2p": 13, "O 2p": 9, "the rest": 4}}, "structure": {"cell": {"a": 10.129, "b": 6.307, "c": 10.966, "beta": 113.84}, "sites": [["C", "4g", 0.0193, 0.2785, 0.4095], ["C", "4g", 0.0705, 0.3823, 0.8086], ["C", "4g", 0.1138, 0.4604, 0.4081], ["C", "4g", 0.1628, 0.211, 0.823], ["C", "4g", 0.2488, 0.4739, 0.5111], ["C", "4g", 0.2951, 0.2038, 0.9298], ["H", "2a", 0, 0, 0], ["H", "4g", 0.1341, 0.0843, 0.7501], ["H", "4g", 0.2911, 0.3544, 0.5883], ["H", "4g", 0.2965, 0.2663, 0.2731], ["H", "4g", 0.3701, 0.074, 0.9467], ["H", "4g", 0.4154, 0.098, 0.2923], ["H", "4g", 0.4389, 0.3528, 0.0943], ["O", "4g", 0.0819, 0.1381, 0.499], ["O", "4g", 0.1087, 0.2741, 0.1698], ["O", "4g", 0.3959, 0.2302, 0.3296], ["N", "4g", 0.3356, 0.3623, 0.0185], ["Cl", "2f", 0.5, 0.8186, 0.25]], "relaxed_in": "r²SCAN+rVV10", "starting_structure": "a measured one from the Crystallography Open Database"}, "ground_state": {"method": "r²SCAN+rVV10", "program": "our DFT code", "energy_above_hull_meV_per_atom": 183, "magnetic_order": "none"}, "notes_on_the_results": {"notes": ["What a shell has below the lowest energy that is counted, as in the 2s bands of N, O and F, is left out, so its count can be short. That limit may run through a band here, so the marks and centres of N 2p may depend on it.", "The remaining notes are on the crystal's structure and ground state.", "Its volume ends 7% smaller and its cell's c ends 6% shorter than in the measured structure from which it began. The calculation leaves out thermal and zero-point expansion."]}, "run_times": {"this_property": ["Our DFT code, r²SCAN+rVV10 single point with density of states (68 atoms, 36 k-points, 324-point k-mesh for the density of states): 1.9 min on 16 vCPUs (AMD EPYC)."]}}